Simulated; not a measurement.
{"series": "W adatoms on Rh(111), with a quarter monolayer of an adsorbate", "what_changes": "the adsorbate", "about": "These values are gathered from the members' own records, and the series may have further members that aren't given here. A pair of members is compared in the methods that have both. The methods disagree on it if two put it in opposite orders, each by more than any stated margin, and it's otherwise too close to tell if one is within that margin. Signs are counted likewise. A percentage is null where the mean size is within the margin. Agreement between methods doesn't show that they're right.", "quantities": [{"quantity": "barrier for hopping, in the easiest direction, in eV", "methods_and_checks": [{"for": ["none"], "about": "Plane-wave PAW in the DFT code. Sites and paths were searched on a learned potential that was corrected to each member's first method, and were converged in every semilocal one, while any hybrid's values are single points. A barrier for hopping is the highest saddle on the lowest route that was found from the adatom's lowest site to a copy of it, less that site's energy. On flat faces, mostly of metals, r²SCAN+rVV10's barriers have a median error of 26% against 87 measurements, which misses our mark of 20%."}, {"for": ["N", "S"], "about": "Plane-wave PAW in the DFT code. Sites and paths were searched on a learned potential that was corrected to each member's first method, and were converged in every semilocal one, while any hybrid's values are single points. A barrier for hopping is the highest saddle on the lowest route that was found from the adatom's lowest site to a copy of it, less that site's energy. On flat faces, mostly of metals, r²SCAN+rVV10's barriers have a median error of 26% against 87 measurements, which misses our mark of 20%. No strained, capped, alloyed or partly covered metal was among them."}], "members": [{"member": "none", "note": "Its own record lists a doubt.", "PBEsol": 0.466, "r²SCAN+rVV10": 0.463, "RPBE": 0.435}, {"member": "N", "note": "Its own record lists a doubt. In PBEsol, r²SCAN+rVV10 and RPBE its slab has a lower, reconstructed top layer, from which any adsorption energy counts."}, {"member": "S", "note": "Its own record lists a doubt. In PBEsol, r²SCAN+rVV10 and RPBE its slab has a lower, reconstructed top layer, from which any adsorption energy counts.", "PBEsol": 0.838, "r²SCAN+rVV10": 0.788}]}, {"quantity": "adsorption energy, in eV", "methods_and_checks": ["Plane-wave PAW in the DFT code. Sites and paths were searched on a learned potential that was corrected to each member's first method, and were converged in every semilocal one, while any hybrid's values are single points. An adsorption energy is from the clean slab and the free atom, and is negative where the atom binds. Against 26 measured adsorption energies of metal atoms, nearly all on metals, r²SCAN+rVV10's median error is 26% (0.53 eV; always guessing the measured median gives 15%), and it binds too strongly in 21. That misses our mark of 10%."], "members": [{"member": "none", "note": "Its own record lists a doubt.", "PBEsol": -7.266, "r²SCAN+rVV10": -6.371, "RPBE": -5.911}, {"member": "C", "note": "Its own record lists a doubt, and the adatom is only metastable on the surface. A rearranged structure has an adsorption energy of -8.55 eV in PBEsol. In PBEsol, r²SCAN+rVV10 and RPBE its slab has a lower, reconstructed top layer, from which any adsorption energy counts.", "PBEsol": -7.713, "r²SCAN+rVV10": -6.732, "RPBE": -6.184}, {"member": "N", "note": "Its own record lists a doubt. In PBEsol, r²SCAN+rVV10 and RPBE its slab has a lower, reconstructed top layer, from which any adsorption energy counts.", "PBEsol": -8.227, "r²SCAN+rVV10": -7.632, "RPBE": -6.83}, {"member": "O", "note": "Its own record lists a doubt, and the adatom is only metastable on the surface. A rearranged structure has an adsorption energy of -10.07 eV in PBEsol.", "PBEsol": -5.979, "r²SCAN+rVV10": -5.078, "RPBE": -4.767}, {"member": "S", "note": "Its own record lists a doubt. In PBEsol, r²SCAN+rVV10 and RPBE its slab has a lower, reconstructed top layer, from which any adsorption energy counts.", "PBEsol": -7.067, "r²SCAN+rVV10": -6.307, "RPBE": -5.754}, {"member": "Cl", "note": "Its own record lists a doubt, and the adatom is only metastable on the surface. A rearranged structure has an adsorption energy of -8.19 eV in PBEsol.", "PBEsol": -6.218, "r²SCAN+rVV10": -5.415, "RPBE": -5.055}, {"member": "I", "note": "Its own record lists a doubt, and the adatom is only metastable on the surface. A rearranged structure has an adsorption energy of -7.31 eV in PBEsol. In PBEsol its slab has a lower, reconstructed top layer, from which any adsorption energy counts.", "PBEsol": -6.986, "r²SCAN+rVV10": -6.245, "RPBE": -5.929}], "agreement": {"margin": 0.02, "all methods": {"on_each_member's_sign": {"agree": 7, "disagree": 0}, "on_each_pair's_order": {"agree": 19, "disagree": 1, "too_close_to_tell": 1}}, "r²SCAN+rVV10 against PBEsol": {"on_each_member's_sign": {"agree": 7, "disagree": 0}, "on_each_pair's_order": {"agree": 21, "disagree": 0}, "mean_difference": 0.811, "mean_absolute_difference_as_percent_of_the_mean_size": 11.5, "mean_absolute_difference_in_changes_between_members_as_percent_of_their_mean_size": 16.1}, "RPBE against PBEsol": {"on_each_member's_sign": {"agree": 7, "disagree": 0}, "on_each_pair's_order": {"agree": 19, "disagree": 1, "too_close_to_tell": 1}, "mean_difference": 1.29, "mean_absolute_difference_as_percent_of_the_mean_size": 18.3, "mean_absolute_difference_in_changes_between_members_as_percent_of_their_mean_size": 20.2}}}]}